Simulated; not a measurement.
{"title": "Te(C₂H₅)₂(g) → TeC₂H₅* + C₂H₅*, at the two atoms of one dimer (bare As and bare As) on GaAs(001)-c(4×4)β", "sort": "dissociative adsorption", "process": "epitaxy on GaAs from the vapour, or its doping, pretreatment or contamination", "equation": "Te(C₂H₅)₂(g) → TeC₂H₅* + C₂H₅*", "surface": "GaAs(001)-c(4×4)β: blocks of three As dimers on a whole layer of As. It is clean. The site is the two atoms of one dimer (As and As), which are bare. That dimer is the middle one of its block. In the equation, * marks a group on the surface.", "molecules": ["diethyl telluride"], "series": [{"series": "dissociative adsorption, as the reaction changes (crystal: GaAs; face: (001)-c(4×4)β; cover of the other sites: none; at the two atoms of one dimer (bare As and bare As))", "what_changes": "the reaction", "here": "Te(C₂H₅)₂(g) → TeC₂H₅* + C₂H₅*"}, {"series": "dissociative adsorption, as the face changes (reaction: Te(C₂H₅)₂(g) → TeC₂H₅* + C₂H₅*; crystal: GaAs; cover of the other sites: none)", "what_changes": "the face", "here": "(001)-c(4×4)β, at the two atoms of one dimer (bare As and bare As)"}], "method": {"slab": "The slab has 8 atomic layers, and was built at the bulk's r²SCAN+rVV10 lattice constants. Its lowest two layers are held, as is the underside's ending of H on three dangling bonds in four. The top's reconstruction and cover were chosen, and weren't tested against others. For this record DFT relaxed all but the 28 held atoms of the slab's 74 (Ga₂₄As₃₈H₁₂), in a periodic cell of 11.30 by 11.30 Å at 90° (1.28 nm²) that is 30 Å high.", "dft": "Plane-wave PAW DFT in our DFT code, with a cutoff of 510 eV (around which the plane waves fade out), a 2×2 mesh of k-points shifted from Γ by 0.5 and 0.5 of a step, Gaussian smearing of 0.02 eV and a dipole correction. Each gas is one molecule in a box, at the same cutoff. Structures were converged on r²SCAN+rVV10's own forces, to 0.03 eV/Å unless a doubt says otherwise, by our optimiser, in which a learned potential only chooses the next point. Each energy is then a single point with a search for lower electronic states, magnetic ones included. The values in HSE06-D3(BJ), rev-vdW-DF2 and RPBE are such single points on r²SCAN+rVV10's structures, and not those methods' own minima or saddles. RPBE has no dispersion term, so can put a state that dispersion binds, as it does a large adsorbed molecule, far too high.", "search": "Paths were searched with the potential PET-MAD (PET-MAD-S 1.6, learned from r²SCAN without spin), with D3(BJ) added. From 2 choices of reacting atoms it relaxed 144 poses with the bonds half made, tried to climb from 24 of them to saddles, and drove the bonds from 26 other starts, and found 2 paths, repeats included. One of the lowest paths was then tried in DFT. Each saddle has a negative curvature in DFT, and was followed down on both sides. A lower path, or another reaction altogether, may exist. Any barrier between the gas and the path's start wasn't searched for in DFT.", "zero_point_terms": "They are harmonic, from the vibrations of 17 atoms at and around the reacting bonds, with all the others held. Each is for r²SCAN+rVV10's own states, and needn't suit a method whose value is between others. None is given for a value whose free molecule isn't wholly among those atoms.", "warnings": "The optimiser's points go through the program's interface for dynamics, which can warn of a trajectory's energy whenever the search jumps to an unrelated structure. A real change of electronic state at a given structure shows against its single point, and is then listed as a doubt."}, "known_errors": ["This sort of step missed our check against measurements. Against 3 measured activation energies of hydrides' and HCl's sticking on Si(001) and Ge(001), with zero-point terms added and the lowest of our mechanisms for each, r²SCAN+rVV10 was off by 0.33 eV on average (98% of their mean size), and too low in each. On the same structures the error was 0.26 eV (77%) in HSE06-D3(BJ), 0.21 eV (62%) in rev-vdW-DF2, 0.19 eV (57%) in RPBE. An apparent activation energy of sticking is only a rough measure of the saddle's energy from the gas.", "In 94 random steps of this kind, a second search with two to four times the tries found a path more than 0.1 eV lower, or one with no barrier, in 6, where barriers averaged 1.0 eV. Six slower ones hadn't ended, and neither search can find a mechanism that wasn't among its routes.", "On our structures, mostly of non-metals, VASP's single points repeated 133 of r²SCAN+rVV10's barriers to 0.008 eV on average (1% of their mean size), and 159 reaction energies to 0.012 eV (1%). A finer k-mesh moved such values by under 0.01 eV on average (under 1%), and by 0.17 eV at most.", "Energies are electronic ones, extrapolated to no smearing, with no zero-point, thermal or entropy terms and no spin–orbit coupling. They hold for this slab and coverage, and the slab's size wasn't varied for this case."], "reacting_bonds": {"site_and_mechanism": "TeC₂H₅ goes to a surface As atom and C₂H₅ to the other", "bonds_to_form": ["Te75–As6", "C76–As4"], "bonds_to_break": ["Te75–C76"], "bonds_free_to_break_or_stay": ["As4–As6"]}, "outcome": "One saddle was found on the path.", "values": [{"quantity": "barrier", "definition": "The energy of the saddle less that of the path's start.", "eV": {"r²SCAN+rVV10": 1.85, "HSE06-D3(BJ)": 2.02, "rev-vdW-DF2": 1.88, "RPBE": 1.85}, "agreement": "The slab's 3 methods with dispersion span 0.17 eV, or 9% of r²SCAN+rVV10's value.", "zero_point_term_to_add_eV": {"r²SCAN+rVV10": -0.16}}, {"quantity": "saddle's energy from the gas", "definition": "The energy of the saddle less that of the reactants apart. It's negative where the saddle lies below the gas's level.", "eV": {"r²SCAN+rVV10": 1.16, "HSE06-D3(BJ)": 1.11, "rev-vdW-DF2": 1.24, "RPBE": 2.0}, "agreement": "The slab's 3 methods with dispersion agree on the sign, and span 0.13 eV, or 11% of r²SCAN+rVV10's value. RPBE, without dispersion, has the same sign as r²SCAN+rVV10."}, {"quantity": "reverse barrier", "definition": "The energy of the saddle less that of the path's end.", "eV": {"r²SCAN+rVV10": 1.35, "HSE06-D3(BJ)": 1.52, "rev-vdW-DF2": 1.41, "RPBE": 1.27}, "agreement": "The slab's 3 methods with dispersion span 0.17 eV, or 13% of r²SCAN+rVV10's value.", "zero_point_term_to_add_eV": {"r²SCAN+rVV10": -0.15}}, {"quantity": "largest rise", "definition": "Each method's own largest rise from one state to a later one, between the reactants and the products, among the states that it calculated. In r²SCAN+rVV10 it's from the path's start to the saddle.", "eV": {"r²SCAN+rVV10": 1.85, "HSE06-D3(BJ)": 2.02, "rev-vdW-DF2": 1.88, "RPBE": 2.0}, "agreement": "The slab's 3 methods with dispersion span 0.17 eV, or 9% of r²SCAN+rVV10's value.", "zero_point_term_to_add_eV": {"r²SCAN+rVV10": -0.16}}, {"quantity": "adsorption energy", "definition": "The energy of the path's start less that of the reactants apart. It's negative where the gas binds, before it reacts. Only places near the reacting sites were searched.", "eV": {"r²SCAN+rVV10": -0.69, "HSE06-D3(BJ)": -0.91, "rev-vdW-DF2": -0.64, "RPBE": 0.15}, "agreement": "The slab's 3 methods with dispersion agree on the sign, and span 0.27 eV, or 39% of r²SCAN+rVV10's value. RPBE, without dispersion, has the opposite sign to r²SCAN+rVV10."}, {"quantity": "reaction energy", "definition": "The energy of the path's end less that of the reactants apart. It's negative where the step releases energy. The product is the minimum in which this path ends, and may not be the lowest.", "eV": {"r²SCAN+rVV10": -0.19, "HSE06-D3(BJ)": -0.41, "rev-vdW-DF2": -0.17, "RPBE": 0.72}, "agreement": "The slab's 3 methods with dispersion agree on the sign, and span 0.24 eV, or 126% of r²SCAN+rVV10's value. RPBE, without dispersion, has the opposite sign to r²SCAN+rVV10."}, {"quantity": "reaction energy to the lowest product found", "definition": "The same equation's energy, to the lowest product of a separate search over sites and conformers, which a learned potential proposed and DFT relaxed. No path to that product was calculated. This case's series take this value. Its route or site, before it relaxed: TeC₂H₅ goes to a surface As atom and C₂H₅ to the other. In it As4 is bonded to As10, As11 and Te75; As6 is bonded to C76, As14 and As12; Te75 is bonded to C83 and As4; C76 is bonded to H81, H82, C77 and As6.", "eV": {"r²SCAN+rVV10": -1.12, "HSE06-D3(BJ)": -1.47, "rev-vdW-DF2": -0.95, "RPBE": 0.2}, "agreement": "The slab's 3 methods with dispersion agree on the sign, and span 0.52 eV, or 46% of r²SCAN+rVV10's value. RPBE, without dispersion, has the opposite sign to r²SCAN+rVV10."}], "rate_constants": {"about": "log₁₀ of rates in s⁻¹ over one saddle at one site, by harmonic transition-state theory. Each takes its method's energies, and r²SCAN+rVV10's quantum vibrations of the atoms that the zero-point terms cover, with those under 50 cm⁻¹ raised to that. The spread is that of the methods with dispersion. It isn't the whole error, since tunnelling, other paths, anharmonic motion and the other atoms' entropy are left out. None is given where a barrier is too low for the theory, or from a molecule that the method binds by under 3kT. They haven't been checked against measurements, and aren't rates of growth or etching.", "tables": [{"of": "From the path's start over the saddle. The molecule can desorb instead, so this doesn't rank gases by how readily they react.", "rates": [{"celsius": 400, "log10_per_second": {"r²SCAN+rVV10": 2.2, "HSE06-D3(BJ)": 1.0, "rev-vdW-DF2": 2.0, "RPBE": null}, "spread_in_decades": 1.2}, {"celsius": 550, "log10_per_second": {"r²SCAN+rVV10": 4.7, "HSE06-D3(BJ)": 3.7, "rev-vdW-DF2": 4.5, "RPBE": null}, "spread_in_decades": 1.0}, {"celsius": 700, "log10_per_second": {"r²SCAN+rVV10": 6.4, "HSE06-D3(BJ)": 5.5, "rev-vdW-DF2": 6.2, "RPBE": null}, "spread_in_decades": 0.9}]}, {"of": "Backwards from the path's end over the saddle.", "rates": [{"celsius": 400, "log10_per_second": {"r²SCAN+rVV10": 6.1, "HSE06-D3(BJ)": 4.8, "rev-vdW-DF2": 5.6, "RPBE": 6.6}, "spread_in_decades": 1.3}, {"celsius": 550, "log10_per_second": {"r²SCAN+rVV10": 7.9, "HSE06-D3(BJ)": 6.8, "rev-vdW-DF2": 7.5, "RPBE": 8.3}, "spread_in_decades": 1.1}, {"celsius": 700, "log10_per_second": {"r²SCAN+rVV10": 9.1, "HSE06-D3(BJ)": 8.2, "rev-vdW-DF2": 8.8, "RPBE": 9.5}, "spread_in_decades": 0.9}]}]}, "states": {"about": "All of these are r²SCAN+rVV10's, unless a key names another method. An atom's number is its place in the cell, and a bonded neighbour is any atom within about 1.3 times the sum of the covalent radii, which at a saddle can be a mere contact. Energies count from the surface before the step, with any arriving gas far away. An imaginary wavenumber is from DFT's curvature along a direction that the optimiser's model gave, so its size is a lower limit. Bader's charges are left out where their basins were doubtful, and on a slab with covalent bonds between like atoms, where their signs can mislead. Löwdin's are on another scale, and are too positive by the electrons that their orbitals miss, as their mean shows. Atoms' moments are Hirshfeld's. A slab's gap and edges are those of the whole thin slab at its k-points, surface states and underside included, so they aren't the material's own. Those points omit Γ, so they can overstate even the slab's gap, and serve only to compare states. Where a molecule has no bound empty level, its LUMO is a state of its box. The dipole is the whole cell's, and is positive where its positive end is on top.", "in_order": [{"state": "the surface before the step", "is": "a minimum", "lengths_Å": {"As4–As6": 2.57}, "bonded_neighbours_Å": {"As4": "As10 2.50, As11 2.50, As6 2.57", "As6": "As12 2.50, As14 2.50, As4 2.57"}, "loewdin_charges_e": {"As4": 0.08, "As6": 0.08, "mean of all atoms": 0.03}, "gap_eV": {"r²SCAN+rVV10": 1.23, "HSE06-D3(BJ)": 1.66}, "band_edges_from_the_vacuum_eV": {"r²SCAN+rVV10": {"highest_filled": -5.29, "lowest_empty": -4.06}, "HSE06-D3(BJ)": {"highest_filled": -5.5, "lowest_empty": -3.84}}, "dipole_e_Å": -0.42}, {"state": "the arriving gas", "is": "a molecule of C₄H₁₀Te", "lengths_Å": {"Te75–C76": 2.16}, "bonded_neighbours_Å": {"Te75": "C76 2.16, C83 2.16", "C76": "H82 1.09, H81 1.09, C77 1.52, Te75 2.16"}, "loewdin_charges_e": {"Te75": 0.24, "C76": -0.41, "mean of all atoms": 0.04}, "homo_lumo_gap_eV": {"r²SCAN+rVV10": 3.63, "HSE06-D3(BJ)": 4.23}}, {"state": "the path's start", "is": "a minimum", "energy_eV": -0.69, "lengths_Å": {"Te75–As6": 3.76, "C76–As4": 4.15, "Te75–C76": 2.17, "As4–As6": 2.56}, "bonded_neighbours_Å": {"As4": "As11 2.51, As10 2.54, As6 2.56", "As6": "As14 2.50, As12 2.50, As4 2.56", "Te75": "C76 2.17, C83 2.17", "C76": "H82 1.09, H81 1.09, C77 1.51, Te75 2.17"}, "loewdin_charges_e": {"As4": 0.07, "As6": 0.06, "Te75": 0.4, "C76": -0.41, "mean of all atoms": 0.03}, "gap_eV": {"r²SCAN+rVV10": 1.23, "HSE06-D3(BJ)": 1.67}, "dipole_e_Å": 0.09}, {"state": "the saddle", "is": "a saddle", "energy_eV": 1.16, "lengths_Å": {"Te75–As6": 2.77, "C76–As4": 3.51, "Te75–C76": 3.76, "As4–As6": 2.52}, "angles_deg": {"C76–Te75–As6": 106, "As4–As6–Te75": 79, "Te75–C76–As4": 55, "As6–As4–C76": 120}, "imaginary_wavenumber_per_cm": 50, "bonded_neighbours_Å": {"As4": "As11 2.49, As6 2.52, As10 2.53", "As6": "As14 2.50, As4 2.52, As12 2.75, Te75 2.77", "Te75": "C83 2.18, As6 2.77", "C76": "H82 1.08, H81 1.08, C77 1.48"}, "loewdin_charges_e": {"As4": 0.1, "As6": 0.12, "Te75": 0.19, "C76": -0.27, "mean of all atoms": 0.03}, "moments_muB": {"cell": 0.0, "C76": -0.64, "Te75": 0.3, "As12": 0.2}, "gap_eV": {"r²SCAN+rVV10": 0.37, "HSE06-D3(BJ)": 0.67}, "dipole_e_Å": -0.01}, {"state": "the path's end", "is": "a minimum", "energy_eV": -0.19, "lengths_Å": {"Te75–As6": 2.66, "C76–As4": 1.98, "Te75–C76": 4.05, "As4–As6": 2.62}, "bonded_neighbours_Å": {"As4": "C76 1.98, As11 2.46, As10 2.52, As6 2.62", "As6": "As14 2.51, As4 2.62, As12 3.00, Te75 2.66", "Te75": "C83 2.19, As6 2.66", "C76": "H82 1.09, H81 1.09, C77 1.52, As4 1.98"}, "loewdin_charges_e": {"As4": 0.42, "As6": 0.13, "Te75": 0.11, "C76": -0.4, "mean of all atoms": 0.03}, "gap_eV": {"r²SCAN+rVV10": 0.91, "HSE06-D3(BJ)": 1.3}, "dipole_e_Å": 0.08}]}, "structures": {"about": "Positions in Å of the reacting groups and the atoms that hold them, with the vacuum along +z. The slab is periodic in its plane, so two bonded atoms may be printed a cell apart. The minima and saddles are r²SCAN+rVV10's.", "the path's start": "As4 6.22 6.21 16.77; As6 8.02 8.02 16.76; As10 7.17 4.41 15.25; As11 4.41 7.18 15.33; As12 9.79 7.06 15.27; As14 7.06 9.81 15.30; Te75 5.47 8.06 19.52; C76 3.67 6.94 19.96; C77 3.44 5.71 19.11; H78 3.31 5.97 18.06; H79 4.26 5.00 19.18; H80 2.53 5.20 19.44; H81 3.76 6.70 21.02; H82 2.87 7.67 19.84; C83 6.80 6.57 20.36; C84 8.17 7.15 20.68; H85 8.82 6.37 21.09; H86 8.66 7.54 19.78; H87 8.10 7.96 21.41; H88 6.29 6.21 21.25; H89 6.86 5.76 19.64", "the saddle": "As4 6.10 6.15 16.75; As6 7.80 8.02 16.85; As10 7.16 4.41 15.25; As11 4.35 7.19 15.31; As12 9.87 7.06 15.31; As14 6.99 9.84 15.35; Te75 6.33 8.51 19.15; C76 3.72 5.81 19.29; C77 4.09 4.39 19.14; H78 4.04 4.05 18.10; H79 5.10 4.18 19.51; H80 3.42 3.74 19.72; H81 3.81 6.31 20.25; H82 3.15 6.33 18.53; C83 7.38 6.81 20.02; C84 8.84 7.10 20.34; H85 9.29 6.22 20.81; H86 9.41 7.32 19.44; H87 8.94 7.94 21.02; H88 6.80 6.59 20.92; H89 7.26 5.98 19.33", "the path's end": "As4 6.05 6.22 16.49; As6 7.66 8.16 17.22; As10 7.22 4.36 15.25; As11 4.22 7.25 15.21; As12 9.83 7.15 15.41; As14 6.95 9.84 15.50; Te75 6.39 9.08 19.36; C76 5.13 5.45 18.06; C77 5.83 4.26 18.69; H78 5.89 3.42 18.00; H79 6.85 4.50 19.02; H80 5.27 3.93 19.57; H81 5.01 6.29 18.75; H82 4.14 5.17 17.68; C83 7.53 7.54 20.43; C84 8.98 7.92 20.65; H85 9.49 7.13 21.22; H86 9.51 8.04 19.71; H87 9.07 8.85 21.21; H88 6.98 7.41 21.37; H89 7.43 6.62 19.86"}, "run_times": ["relaxations with the learned potential PET-MAD and D3(BJ) (74 atoms): 26 s on 8 vCPUs (AMD EPYC).", "search for the step's paths with the learned potential PET-MAD and D3(BJ) (89 atoms): 4,581 s on 16 vCPUs (Intel Xeon).", "r²SCAN+rVV10 relaxation in our DFT code, with the learned potential PET-MAD choosing the steps, 7 runs (74 to 89 atoms): 59 to 284 s each on 16 vCPUs (AMD EPYC, Intel Xeon).", "r²SCAN+rVV10 single point in our DFT code, with a search for lower electronic states, 13 runs (74 to 89 atoms): 145 to 963 s each on 16 vCPUs (AMD EPYC, Intel Xeon, Intel Xeon 6975P-C).", "r²SCAN+rVV10 relaxation of a molecule in our DFT code, with the learned potential PET-MAD choosing the steps (15 atoms): 37 s on 8 vCPUs (AMD EPYC).", "r²SCAN+rVV10 single point of a molecule in our DFT code, with a search for lower electronic states (15 atoms): 90 s on 8 vCPUs (Intel Xeon).", "r²SCAN+rVV10 search for saddles and their ends in our DFT code, with the learned potential PET-MAD choosing the steps, 2 runs (89 atoms): 2,180 to 6,772 s each on 16 vCPUs (Intel Xeon).", "search for the lowest product with the learned potential PET-MAD and D3(BJ) (89 atoms): 257 s on 16 vCPUs (Intel Xeon).", "rev-vdW-DF2 single point in our DFT code, with a search for lower electronic states, 2 runs (74 to 89 atoms): 109 to 217 s each on 16 vCPUs (AMD EPYC, AMD EPYC 9755).", "RPBE single point in our DFT code, with a search for lower electronic states, 2 runs (74 to 89 atoms): 70 to 202 s each on 16 vCPUs (AMD EPYC, AMD EPYC 9755).", "HSE06-D3(BJ) single point in our DFT code, with a search for lower electronic states (89 atoms): 29 s on one H100.", "ωB97M-V single point in our DFT code, with a search for lower electronic states (89 atoms): 81 s on one H100.", "rev-vdW-DF2 single point of a molecule in our DFT code, with a search for lower electronic states (15 atoms): 21 s on 8 vCPUs (AMD EPYC).", "RPBE single point of a molecule in our DFT code, with a search for lower electronic states (15 atoms): 26 s on 8 vCPUs (Intel Xeon).", "HSE06-D3(BJ) single point of a molecule in our DFT code, with a search for lower electronic states (15 atoms): 58 s on 8 vCPUs (Intel Xeon).", "HSE06-D3(BJ) single point in our DFT code, with a search for lower electronic states (74 atoms): 862 s on 16 vCPUs (AMD EPYC).", "rev-vdW-DF2 single points on 3 structures in our DFT code, with a search for lower electronic states (89 atoms): 975 s on 16 vCPUs (AMD EPYC 9755).", "RPBE single points on 3 structures in our DFT code, with a search for lower electronic states (89 atoms): 976 s on 16 vCPUs (AMD EPYC 9755).", "HSE06-D3(BJ) single points on 3 structures in our DFT code, with a search for lower electronic states (89 atoms): 87 s on one H100.", "r²SCAN+rVV10 force constants by finite differences in our DFT code, 4 runs (74 to 89 atoms): 1,008 to 15,261 s each on 16 vCPUs (AMD EPYC 9755, Intel Xeon, Intel Xeon Platinum 8488C).", "r²SCAN+rVV10 force constants by finite differences in our DFT code (15 atoms): 448 s on 8 vCPUs (Intel Xeon)."]}